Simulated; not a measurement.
{"formula": "V6MoMn", "space_group": "P4/mmm", "property": "magnetic ground state among collinear orders", "method": {"name": "r²SCAN", "program": "dft", "known_error": "On metals of V to Ni other than oxides and halides in our tests, it told rightly whether a magnet has a net moment or is an antiferromagnet in 82 of 96, made strong magnets' net moments 14% too large on average, and gave moments to 13 of 22 that have no magnetic order. Its competing phases and elements may have used any of our builds. Put on one zero, their energies agreed within 0.13 meV per atom in nine of ten, but about one magnetic run in fifty ended in another state."}, "notes": ["The moments are spins alone, and a site's is that within a sphere whose radius is about 0.4 of its atom's shortest bond.", "A label such as V1 counts that element's sites, in the structure's order.", "Plain r²SCAN's moments in the antiferromagnetic metals that we tested were about right where the measured ones are large, but 1 to 2 μB too high where those are about 2 μB or less. Plain r²SCAN also gives moments, small or large, to many metals that have no magnetic order."], "caution": "Some of these results are doubtful; see the notes after them.", "structure": {"cell": {"a": 4.22, "c": 5.982}, "sites": [["V", "1a", 0, 0, 0], ["V", "1d", 0.5, 0.5, 0.5], ["V", "4i", 0, 0.5, 0.2459], ["Mo", "1b", 0, 0, 0.5], ["Mn", "1c", 0.5, 0.5, 0]], "relaxed_in": "r²SCAN", "starting_structure": "a calculated one from the Open Quantum Materials Database"}, "values": {"magnetic_order": "antiferromagnetic", "kind_of_order_is_decided_in_this_method": true, "net_moment_μB_per_formula_unit": 0.0, "site_moments_μB": {"V1": [0.81, -0.81], "V3": [0.63, -0.63], "Mn": [2.04, -2.04]}, "list_of_orders": [{"order": "the ground state's order (spins opposed in all of the V1–V3 pairs at 2.55 Å and none of the Mn–Mn pairs at 4.20 Å)", "energy_meV_per_magnetic_atom": -7.1}, {"order": "parallel spins on V1 and Mn with V3 opposed (0.4 μB on V and 1.3 μB on Mn)", "energy_meV_per_magnetic_atom": 0}, {"order": "spins opposed in all of the V1–V3 pairs at 2.55 Å, none of the V2–V3 pairs at 2.60 Å, all of the Mn–V2 pairs at 2.99 Å, none of the V2–V2 pairs at 4.20 Å and none of the Mn–Mn pairs at 4.20 Å (1.4 μB on Mn)", "energy_meV_per_magnetic_atom": 1.4}]}, "ground_state": {"method": "r²SCAN", "program": "dft", "energy_above_hull_meV_per_atom": 45}, "notes_on_the_results": {"notes": ["By their coarse meshes of k-points, the list's energies can be several meV off.", "Spins are opposed in all of the Mn–V3 pairs at 2.57 Å and in all of the V1–V3 pairs at 2.57 Å. The spins form alternating (001) layers, 1.5 to 3.0 Å apart.", "This is the lowest state found from 44 collinear starts. The list's distances and energies, per magnetic atom, are from rougher runs with fewer k-points, on the structure relaxed from parallel spins. With the two compared states relaxed and with the full k-points, this state lies 9.5 meV per magnetic atom below the state whose large V and Mn spins are parallel. The list leaves out further states, from +4.8 up. The atoms that count as magnetic here are 5/6 of the V and all of the Mn."]}}